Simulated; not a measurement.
{"formula": "CoNi2PdN", "space_group": "P4/mmm", "property": "Bader charges", "method": {"name": "r²SCAN, with Bader's analysis of the density", "program": "our DFT code", "known_error": "In our tests on over 100 crystals, our DFT code's and VASP's mean charges of an element differed by 0.01 e in the median, and by about 0.3 e at most, in perchlorates, where our DFT code's match a calculation with all the electrons."}, "notes": ["A Bader charge is not an oxidation state: in a salt it's usually smaller, and in an alloy it also counts how the atoms share the space.", "Our own script averages the atoms' charges, and gives any maximum of the density on a bond between two like atoms of a non-metal or metalloid to those atoms.", "Electrons between the atoms, as in an electride, count as an atom's unless the density has a maximum there.", "The remaining notes are on the crystal's structure and ground state.", "r²SCAN can give a metal moments that are too large, or that the real one lacks, and can choose the wrong order."], "values": {"mean_charges_e": {"Co": 0.74, "Ni": 0.5, "Pd": -0.44, "N": -1.3}, "mean_basin_volumes_Å3": {"Co": 9.7, "Ni": 9.9, "Pd": 16.5, "N": 7.9}}, "structure": {"cell": {"a": 3.796, "c": 3.741}, "sites": [["Co", "1a", 0, 0, 0], ["Ni", "2e", 0, 0.5, 0.5], ["Pd", "1c", 0.5, 0.5, 0], ["N", "1b", 0, 0, 0.5]], "relaxed_in": "r²SCAN", "starting_structure": "a calculated one from the Alexandria database"}, "ground_state": {"method": "r²SCAN", "program": "our DFT code", "energy_above_hull_meV_per_atom": 1, "magnetic_order": "ferromagnetic"}, "run_times": {"this_property": ["Our DFT code, r²SCAN single point with Bader charges (5 atoms, 1,568 k-points, spin-polarised): 56 s on 4 vCPUs (AMD EPYC)."]}}